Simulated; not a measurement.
{"formula": "SrF2", "space_group": "Fm-3m", "property": "relaxed structure and ground state", "method": {"name": "r²SCAN", "program": "VASP 6.6.1", "in_general": "The crystal is relaxed with density functional theory in VASP, a plane-wave PAW code, using r²SCAN, a meta-GGA functional, with spin. DFT starts from a learned potential's guess (PET-MAD or PET-OMat) where that lies near the starting structure, and from the starting structure too where the guess goes far. A few collinear magnetic orders are tried wherever a moment survives, and the relaxation keeps the starting symmetry unless such an order lowers it. All this is at 0 K, for perfectly ordered crystals, without zero-point energy, spin–orbit coupling, a Hubbard U or long-range dispersion forces. VASP gives the energies, forces and stresses, and our own optimiser moves the atoms and the cell, with the stress corrected for the finite cutoff."}, "values": {"volume_Å3_per_atom": 16.16, "density_g_per_cm3": 4.3, "formation_energy_eV_per_atom": -4.252, "cohesive_energy_eV_per_atom": 5.41, "band_gap_eV": 7.6, "least_direct_gap_eV": 7.7, "magnetic_order": "none"}, "structure": {"cell": {"a": 5.788}, "sites": [["Sr", "4a", 0, 0, 0], ["F", "8c", 0.25, 0.25, 0.25]], "relaxed_in": "r²SCAN", "starting_structure": "a measured one from the Crystallography Open Database", "before_relaxation": {"space_group": "Fm-3m", "cell": {"a": 5.8}, "sites": [["Sr", "4a", 0, 0, 0], ["F", "8c", 0.25, 0.25, 0.25]]}}, "measured": ["Measured at an unlisted temperature: a = 5.800 Å (Wyckoff, Crystal Structures, volume 1, 1963; COD 9009043). The relaxed volume is 0.6% smaller."], "notes_on_the_results": {"notes": ["Relaxed SrF₂: space group Fm-3m, 3 atoms in the primitive cell, 16.16 Å³ per atom, 4.30 g/cm³", "Neighbours: Sr has 8 F at 2.51 Å [SrF₈ cube]. F has 4 Sr at 2.51 Å.", "Formation energy: −4.252 eV per atom, from fcc Sr (space group Fm-3m, ferromagnetic in r²SCAN, unlike the real metal; the moments lower it by about 8 meV per atom) and F₂ molecules.", "Cohesive energy: 5.41 eV per atom, from free atoms. The elements' own are Sr 1.79, F 0.84.", "Magnetism: no moments survive from a start with parallel spins.", "Band gap (r²SCAN): 7.60 eV, indirect, from X to Γ. The least direct gap is 7.70 eV, at Γ."]}, "run_times": {"this_calculation": ["VASP, r²SCAN single point, 2 runs (3 atoms): 14 s (432 k-points) and 15 s (5×5×5 k-mesh, spin-polarised, light settings) on 4 vCPUs (AMD EPYC).", "The learned potential PET-OMat, finite-difference Hessian to precondition DFT's relaxation (3 atoms): 11 s on 4 vCPUs (Intel Xeon).", "VASP, r²SCAN relaxation (3 atoms, 5×5×5 k-mesh, 3 steps): 29 s on 4 vCPUs (AMD EPYC).", "VASP, r²SCAN single point with band energies (3 atoms, 6×6×6 k-mesh, bands at 51 k-points): 26 s on 4 vCPUs (AMD EPYC).", "Together these used 6.3 vCPU-minutes."]}}